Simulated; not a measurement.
{"formula": "Cs2NaFeCl6", "space_group": "Fm-3m", "property": "relaxed structure and ground state", "method": {"name": "AM05", "program": "VASP 6.6.1", "in_general": "The crystal is relaxed with density functional theory in VASP, a plane-wave PAW code, using AM05, a GGA functional, with spin. DFT starts from a learned potential's guess (PET-MAD or PET-OMat) where that lies near the starting structure, and from the starting structure too where the guess goes far. A few collinear magnetic orders are tried wherever a moment survives, and the relaxation keeps the starting symmetry unless such an order lowers it. All this is at 0 K, for perfectly ordered crystals, without zero-point energy, spin–orbit coupling, a Hubbard U or long-range dispersion forces. VASP gives the energies, forces and stresses, and our own optimiser moves the atoms and the cell, with the stress corrected for the finite cutoff."}, "structure": {"cell": {"a": 10.431}, "sites": [["Cs", "8c", 0.25, 0.25, 0.25], ["Na", "4a", 0, 0, 0], ["Fe", "4b", 0.5, 0.5, 0.5], ["Cl", "24e", 0.2708, 0, 0]], "relaxed_in": "AM05", "starting_structure": "a measured one from the Crystallography Open Database", "before_relaxation": {"space_group": "Fm-3m", "cell": {"a": 10.34}, "sites": [["Cs", "8c", 0.25, 0.25, 0.25], ["Na", "4a", 0, 0, 0], ["Fe", "4b", 0.5, 0.5, 0.5], ["Cl", "24e", 0.2696, 0, 0]]}}, "values": {"volume_Å3_per_atom": 28.38, "density_g_per_cm3": 3.26, "band_gap_eV": 0.73, "least_direct_gap_eV": 0.73, "magnetic_order": "antiferromagnetic", "net_spin_moment_μB_per_formula_unit": 0.0, "largest_atomic_spin_moment_μB": 3.83}, "measured": ["Measured at 300 K: a = 10.340 Å (Wei et al., Journal of Materials Chemistry C, 2017; COD 7236989). The relaxed volume is 2.7% larger. In the measured cell, the relaxed fractional coordinates put every atom within 0.02 Å of its measured place."], "notes_on_the_results": {"notes": ["Relaxed Cs₂NaFeCl₆: space group Fm-3m, 10 atoms in the primitive cell, 28.38 Å³ per atom, 3.26 g/cm³", "Neighbours: Cs has 12 Cl at 3.69 Å [CsCl₁₂ cuboctahedron]. Na has 6 Cl at 2.82 Å [NaCl₆ octahedron]. Fe has 6 Cl at 2.39 Å [FeCl₆ octahedron]. Cl has 1 Fe at 2.39 Å, 1 Na at 2.82 Å and 4 Cs at 3.69 Å.", "Elemental Cl couldn't be calculated in AM05, so there is no formation energy.", "Magnetism: antiferromagnetic, with no net moment. Spins are opposed in 2/3 of the Fe–Fe pairs at 7.38 Å and in none at 10.43 Å. The spins form alternating (100) layers, 5.2 Å apart. The moments within atomic spheres, whose radii are about 0.4 of each atom's shortest bond and so grow with it, are Fe ±3.83, Cl ±0.12 μB. With these spins parallel, the net moment is 5.00 μB per formula unit, which counts the spin outside the spheres too.", "This is the lowest state found from four collinear starts. On the structure relaxed from parallel spins, rougher runs with fewer k-points give the states these energies in meV per Fe, by the share of Fe–Fe pairs that are opposed: this order (2/3 at 7.38 Å), −8.8; half at 7.38 Å, −6.9; parallel, 0; no moments, +1322. With the full k-points, and relaxed only where that promised a gain, this state lies 8.9 meV per Fe below parallel spins. Relaxing this order promised next to no gain, so its structure is the one to which the parallel start relaxed. In the list, the state at +1322 is a metal.", "Band gap (AM05): 0.73 eV, direct. That is in the zone of the magnetic cell, which is twice as large as the crystal's primitive cell and folds its bands."]}, "run_times": {"this_calculation": ["VASP, AM05 single point, 5 runs (10 atoms): from 14 s (3×3×3 k-mesh, light settings) to 2.8 min (16 k-points, spin-polarised, light settings) on 16 vCPUs, summing to 5.4 min.", "VASP, AM05 single point, 3 runs (20 atoms, 32 k-points, spin-polarised): from 2.3 min (light settings) to 4.2 min on 32 vCPUs (AMD EPYC), summing to 9.3 min.", "The learned potential PET-OMat, finite-difference Hessian to precondition DFT's relaxation (10 atoms): 13 s on 4 vCPUs (AMD EPYC).", "VASP, AM05 relaxation (10 atoms, 4×4×4 k-mesh, spin-polarised, 4 steps): 7.7 min on 16 vCPUs (Intel Xeon).", "VASP, AM05 single point with band energies (20 atoms, 32 k-points, bands at 58 k-points, spin-polarised): 13 min on 32 vCPUs (AMD EPYC).", "Together these used 15 vCPU-hours."]}}